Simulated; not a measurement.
{"formula": "CaZnO2", "space_group": "P3_121", "property": "second-order optical susceptibility", "method": {"name": "r²SCAN perturbation theory to third order, for the electrons at low frequency with the ions held", "program": "The DFT code, with our own scripts for the figures over directions", "known_error": "In our tests on 17 crystals with gaps over 1.5 eV in r²SCAN, a main entry was typically 15% from the one measured with infrared light and at worst 3 times it, in NaNO₂, and small entries were far rougher."}, "notes": ["The response has local fields but no excitons, and keeps r²SCAN's own gap, which is about 2.9 eV on its k-mesh, though a mesh can miss the band edges.", "d is half of χ⁽²⁾, in Voigt's notation with x along a and z along c. Symmetry, and Kleinman's at low frequency, gives the entries that aren't listed, and all change sign in the inverted crystal.", "A powder's d is Kurtz and Perry's root mean square over orientations, which ignores phase matching. The largest d is a size, without its sign.", "Miller's ratio is the powder's d over the cube of the mean linear susceptibility.", "r²SCAN can make the gap of an oxide of Zn far too narrow and the electrons' response too large, as in our tests it made ZnO's d₃₃ three times what Zu et al. (arXiv:2304.14532) measured.", "The remaining notes are on the crystal's structure and ground state.", "The gap in r²SCAN is typically 20 to 30% too narrow, by our tests."], "caution": "Some of these results are doubtful; see the notes after them.", "structure": {"cell": {"a": 5.466, "c": 6.373}, "sites": [["Ca", "3a", 0.355, 0, "1/3"], ["Zn", "3b", 0.395, 0, "5/6"], ["O", "6c", 0.0662, 0.6669, 0.9332]], "relaxed_in": "r²SCAN", "starting_structure": "a calculated one from the Alexandria database"}, "values": {"powder_d_pm_per_V": 1.46, "largest_d_with_pump_and_harmonic_polarised_alike_pm_per_V": 2.11, "light_polarised_for_that_d": "along a", "d_pm_per_V": {"d11": 2.11}, "refractive_indices_for_light_polarised": {"across c": 1.903, "along c": 1.909}, "miller_ratio_pm_per_V": 0.08}, "ground_state": {"method": "r²SCAN", "program": "dft", "energy_above_hull_meV_per_atom": 92, "magnetic_order": "none"}, "notes_on_the_results": {"notes": ["A polar vibration, at 24 cm⁻¹, is too near zero to tell whether the crystal would distort.", "The remaining notes are on the crystal's structure and ground state.", "Another structure of this formula, one built by analogy with a form of SrZnO₂, in space group Pnma, lies 58 meV per atom below the crystal."]}, "run_times": {"this_property": ["r²SCAN DFPT Raman tensors and χ⁽²⁾ with their ground state (12 atoms, 100 k-points, further k-points of its own for the field's response): 55 s on 16 vCPUs (Intel Xeon)."]}}